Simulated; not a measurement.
{"formula": "LiNbRuSn", "space_group": "F-43m", "property": "refractive index and optical absorption", "method": {"name": "r²SCAN by independent particles, moved to HSE06's gap, without excitons, local fields, phonons or spin–orbit coupling", "program": "dft", "known_error": "In our tests on 54 crystals with direct gaps over 1.2 eV, it missed the refractive index measured below the gap by 3% on average, while Abbe numbers were about a quarter too high, and absorption near the edge was often only half the measured."}, "notes": ["The onsets share the error of HSE06's gap. In our tests on 13 compounds of Ru, Rh or Os without moments, to which it gave under 2.3 eV, HSE06's gap was always wider than the measured one, by 0.35 eV on average.", "Coordinates of k are in the reciprocal axes of the conventional cell.", "The remaining notes are on the crystal's structure and ground state.", "In an intermetallic compound, boride, carbide or silicide of a transition metal, the gap in r²SCAN can be too wide as well as too narrow."], "caution": "Some of these results are doubtful; see the notes after them.", "structure": {"cell": {"a": 6.305}, "sites": [["Li", "4a", 0, 0, 0], ["Nb", "4c", 0.25, 0.25, 0.25], ["Ru", "4b", 0.5, 0.5, 0.5], ["Sn", "4d", 0.75, 0.75, 0.75]], "relaxed_in": "r²SCAN", "starting_structure": "a calculated one from the Alexandria database"}, "values": {"refractive_index_at_long_wavelengths": 4.64, "electronic_permittivity": 21.5, "refractive_index_at_589_nm": 6.4, "abbe_number": null, "onset_of_direct_absorption_at_1_per_μm_eV": 1.74, "onset_above_band_gap_eV": 0.74, "onset_of_direct_absorption_at_10_per_μm_eV": 1.8, "direct_absorption_at_589_nm_per_μm": 73, "efficiency_of_an_ideal_solar_cell_0.5_μm_thick_by_direct_absorption_percent": 13.5}, "ground_state": {"method": "r²SCAN", "program": "dft", "energy_above_hull_meV_per_atom": 0, "magnetic_order": "none"}, "notes_on_the_results": {"notes": ["Every transition is moved up by 0.31 eV, which makes the least direct gap 1.74 eV, as in HSE06. The band gap in HSE06 is 1.00 eV, and without phonons nothing is absorbed between the two.", "The transition across r²SCAN's least direct gap, at a point near k = (0.94, 0.5, 0), is weak: its Kane energy 2|p|²/m is 0.95 eV, as a mean over polarisations. The first transition at that point whose mean Kane energy is 1 eV or more lies 0.37 eV higher. But absorption is strong just above that gap, so the transition across the least direct gap doesn't describe the edge.", "Up to 9 eV, the mean ε₂, smoothed by 0.1 eV, has peaks of 43 at 2.1 eV and 20 at 4.6 eV.", "Light of 589 nm lies above the direct gap, so the index there is the real part of a complex one, which we haven't tested and which can change fast with the wavelength. The index doesn't rise from 656 nm to 486, where it is 7.63 and 4.04, so it has no Abbe number.", "Sunlight (AM1.5G) offers 48.2 mA/cm² above the band gap of 1.00 eV, of which a film 500 nm thick on a mirror, with no reflection at its front, absorbs 21.3 by direct transitions. With only the radiative loss of a perfect absorber with that gap, a film's efficiency would be 13.5%. With so indirect a gap a real film also absorbs with a phonon's help, as silicon does, and could be far more efficient.", "Spin–orbit coupling, which is left out, narrows the least direct gap by 0.12 eV, and may move the onsets by as much."]}, "run_times": {"this_property": ["HSE06 single point with band energies (4 atoms, 6×6×6 k-mesh, bands at 4 k-points): 12 s on 16 vCPUs (Intel Xeon).", "r²SCAN single point with independent-particle optics (4 atoms, 8×8×8 k-mesh, 47 bands, k·p interpolation between the k-points): 27 s on 4 vCPUs (Intel Xeon).", "r²SCAN single point with independent-particle optics (4 atoms, 8×8×8 k-mesh, 1 k-point for the optics, 17 empty bands): 12 s on 4 vCPUs (Intel Xeon).", "Together these used 5.8 vCPU-minutes."]}}